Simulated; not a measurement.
{"formula": "Na2Se2", "space_group": "P6_3/mmc", "property": "surface energy and band edges", "of": {"face": "(1 0 -1 0)", "termination": "Na (out of NaSe2), with 2 Se (out of NaSe2) at 1.34 Å and 2 Na at 2.67 Å beneath it as cut"}, "method": {"name": "r²SCAN+rVV10 on a slab, with HSE06 for the band edges that are marked so", "program": "dft", "known_error": "In our tests on ten faces, ionisation energies were on average 0.4 eV off in HSE06 and 0.8 in r²SCAN, and up to 1.1 and 1.7 too low (MgO), and seven faces' affinities 0.3 and 0.4 eV off on average, and up to 0.9 and 1.2; the surface energy is untested."}, "notes": ["The cut isn't flat, but goes round some atoms.", "The cut breaks 16.2 Na–Se (2.94 to 3.04 Å) bonds per nm², for the two new faces together.", "The slab is bare and stoichiometric. A learned potential (PET-OMat) chose its cut and starting positions, from which r²SCAN+rVV10 relaxed it, with its middle held. A reconstruction may have been missed."], "caution": "The crystal's structure or ground state is in some doubt; see the notes after the results.", "structure": {"cell": {"a": 4.626, "c": 10.668}, "sites": [["Na", "2a", 0, 0, 0], ["Na", "2c", "1/3", "2/3", 0.25], ["Se", "4f", "1/3", "2/3", 0.6354]], "relaxed_in": "r²SCAN+rVV10", "starting_structure": "a calculated one from the Materials Project", "slab": {"atoms": 40, "thickness_A": 20.0, "surface_cell": {"a": 4.63, "b": 10.67, "gamma": 90.0}}}, "values": {"surface_energy_J_per_m2": 0.39, "ionisation_energy_eV": 3.45, "electron_affinity_eV": 2.64, "ionisation_energy_hse06_eV": 3.76, "electron_affinity_hse06_eV": 2.34, "gap_at_face_eV": 0.82, "tensile_surface_stress_averaged_over_directions_N_per_m": 0.2, "outer_atoms_move_out_from_slab_middle_A": {"Na": -0.27}}, "ground_state": {"method": "r²SCAN+rVV10", "program": "dft", "energy_above_hull_meV_per_atom": 0, "magnetic_order": "none"}, "notes_on_the_results": {"notes": ["The remaining notes are on the crystal's structure and ground state.", "Only estimates put some other structures of this formula higher, so one may still be lower. They rest partly on a stored DFT result in the DFT code's r²SCAN, shifted by a fit to the scale of the DFT code's r²SCAN+rVV10, and partly on a structure that a learned potential relaxed, and DFT didn't.", "At its size, the gap in r²SCAN+rVV10 is typically 20 to 40% too narrow, by our tests, and can be under half the real one."]}, "run_times": {"this_property": ["The learned potential PET-OMat, first guess at the structure, which DFT may not use (8 atoms): 9 s on 4 vCPUs (Intel Xeon).", "The learned potential PET-OMat, screening and relaxations of candidate slabs, 3 runs (at most 128 atoms): from 28 s (1 face) to 5.5 min (14 faces) on 16 vCPUs (AMD EPYC), summing to 7.2 min.", "r²SCAN+rVV10 relaxation in a fixed cell, 6 runs (cell with vacuum): from 14 s (24 atoms, 15 k-points, 4 steps) to 92 s (80 atoms, 6 k-points, 4 steps) on 16 vCPUs, summing to 3.5 min.", "r²SCAN+rVV10 single point, 9 runs: from 11 s (16 atoms, 112 k-points) to 1.7 min (80 atoms, 12 k-points, cell with vacuum) on 16 vCPUs (Intel Xeon), summing to 4.3 min.", "r²SCAN+rVV10 single point, 3 runs: from 14 s (8 atoms, 189 k-points) to 27 s (24 atoms, 8 k-points, cell with vacuum) on 4 vCPUs (Intel Xeon), summing to 59 s.", "r²SCAN+rVV10 single point with band energies, 3 runs (cell with vacuum): from 44 s (40 atoms, 21 k-points, bands at 18 k-points) to 2.7 min (80 atoms, 12 k-points, bands at 14 k-points) on 16 vCPUs (Intel Xeon), summing to 4.4 min.", "r²SCAN+rVV10 single point with band energies, 2 runs (8 atoms, bands at 1 k-point): 4 s (108 k-points) and 5 s (147 k-points) on 4 vCPUs (Intel Xeon).", "HSE06 single point, 4 runs: from 14 s (8 atoms, 108 k-points) to 1.9 min (48 atoms, 4 k-points, cell with vacuum) on 16 vCPUs (Intel Xeon), summing to 4.0 min.", "Together these used 6.3 vCPU-hours.", "These runs were for 3 cuts of its faces together."]}}